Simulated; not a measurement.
{"series": "Guests put into the same voids of amorphous W₃₆Si₁₄N₅₀, in which only the guest changes", "guest": "Na", "host": "amorphous W₃₆Si₁₄N₅₀", "what": "One extra Na atom, put in turn into each cell's roomiest void and the roomiest that lies 4.5 Å or more from that, and the lowest way that was found out of the place in which it comes to rest. That can be the site of a host atom, which it has pushed away. These are single hops, often uphill or with neighbours moving too, and not a path across the film.", "method": "Plane-wave PAW DFT in our DFT code, in neutral cells at the host's own lattice, with a Gaussian smearing of 0.1 eV and no vibrational terms. r²SCAN relaxed the atoms to about 0.025 eV/Å, and ran climbing-image elastic bands to 0.06, at the one k-point (¼, ¼, ¼) and without the program's default test that a top has only one unstable direction. Its energies are single points with a search for lower electronic states, on a shifted 2×2×2 mesh, with a smooth cutoff centred on 510 eV, and are extrapolated to no smearing. PBEsol and RPBE have the same structures, scaled to the host's volume in that functional, with no relaxation or search of their own, so a very low barrier can come out negative. They start from r²SCAN's state, or for a foreign guest from V to Ni afresh, with a moment on it.", "search": "The learned potential PET-MAD-S 1.6 let the guest fall, up to six times, to any lower state that it found within 2 Å or behind a barrier under 0.3 eV. It then pulled it in up to 16 directions until it rested in a well 2 Å or more away, and relaxed up to six of those paths. r²SCAN ran up to four of the lowest. From r²SCAN's start, another learned potential then made bands to up to 32 points around the guest, and r²SCAN ran up to three of the lowest. Where r²SCAN met a lower start, both searches proposed again from there, for up to six rounds in all. r²SCAN's lowest band from the last start that moves the guest 1.8 Å or more is given, with any that ends in a well preferred.", "definitions": "The solution energy is the cell's with the guest, less the host's and that of an atom of the guest's element. Where the host relaxed to a lower state once the guest was taken out, that state is the reference (host_settled_by_eV). The barrier is the path's top over its start, and the top over the element is the sum of those two. Any settling of the glass along the path counts in its top and end. An element's reference is its crystal, relaxed in each functional: body-centred cubic Na. A rate is (kT/h) exp(−barrier/kT), with that prefactor assumed, for a guest that is already at the start. It ignores the hop back, and so is no rate of diffusion. Neighbours lie within 0.45 Å of the sum of the two covalent radii. Charges and volumes are Bader's, and are null where the program warned of unstable basins at or beside the guest, and for Be, whose charges proved erratic. Moments are Hirshfeld's, and in a host that is otherwise no magnet a small one on the cell alone may be an artefact. atoms_near lists those within 3.6 Å of the guest, by their x, y and z from it in Å. band is at the one k-point, and gives each image's distance of the guest from its start in Å, and its energy in eV. Of the other bands, an unfinished one was usually stopped as too high, so its top is no saddle, and one to no well ends under 0.05 eV below its top. band's_warnings are the program's own codes. estimated_change_at_a_relaxed_volume_eV comes from the pressures and the bulk modulus, and isn't included in any value.", "lab_check": "This missed its check. It rests on three loose measurements of Cu's activation energy, with a mark of 25% on average. The last probably includes the energy of solution, and our mean top over the element is 58% under it. We found no value that we could use for amorphous Ta–N, Ta–Si–N, Ti–Si–N, W–N or a carbide. In 32 scored cases in metallic glasses the same barrier was on average 53% off, and too low in all. So these single hops' barriers and rates shouldn't be taken for those of long-range diffusion. No solution energy was checked.", "known_errors": "Sites differ, so in nitrides and carbides a case's mean solution energy has a standard error of about 0.24 eV (34% of its typical size), and its mean barrier one of 0.23 eV (18%). In other hosts those are 0.16 eV (26%) and 0.18 eV (16%). A missed path leaves a barrier too high, and a missed site leaves a solution energy too high and usually its barrier too low. A settling of the glass that no run exposed counts as binding, and leaves a solution energy too low. The later rounds of the search lowered the first round's top by over 0.1 eV in 161 of 791 voids. In 5% of hops the motion across the top is chiefly the host's, so the barrier of the guest's own step may differ. In 15 cases, a search twice as hard from another seed moved 90 solution energies by a mean of 0.24 eV (31% of their mean size): 22 down and 14 up by over 0.1 eV, and at worst by 2.0. It moved 88 barriers by a mean of 0.29 eV (22% of their mean size): 22 down and 24 up by over 0.1 eV, and at worst by 2.5. It moved those 15 cases' mean barriers by a mean of 0.16 eV (12% of their mean size). Going from the one k-point to the mesh moved 1309 barriers of voids and vacancies by a mean of 0.05 eV (5% of their mean size), and a 3×3×3 mesh then moved 16 voids' barriers by a mean of 0.02 eV (1% of their mean size). VASP's r²SCAN, on the same structures, differed from 23 barriers by a mean of 0.005 eV (0.5% of their mean size). The test of a top's order left 13 voids' barriers unchanged, 12 of them in metallic glasses. Three more, in trial cells of nitrides, gave no comparison, as the repeat found a lower start. No larger cell was tried.", "the_host": {"cells": "3 periodic cells with no surface, chosen from four or five for a low energy and no strong Bragg peak, though so small a cell can be partly ordered or demixed. Learned potentials quenched them from the melt (NEP89, under 1 GPa, at about 100 K/ps; PET-MAD-S 1.6 at about 200 K/ps), with springs to keep hot anions from pairing. The learned PET-MAD-S 1.6 annealed each briefly and kept whichever of 410 or more local disturbances, swaps of unlike atoms among them, lowered it, and r²SCAN relaxed it to about zero stress. Such a glass can still settle further, and a deposited film can be more porous, less pure or crystalline.", "atoms_in_a_cell": {"N": 56, "Si": 16, "W": 40}, "in_r²SCAN_without_spin": {"density_g_cm3": 10.64, "one_cell's_rough_bulk_modulus_GPa": 210, "states_at_the_Fermi_level_per_eV_and_atom": 0.23}}, "over_the_voids": {"solution_energy_eV": {"count": 6, "mean": {"r²SCAN": -1.15, "PBEsol": -1.0, "RPBE": -0.67}, "r²SCAN's_range": [-1.74, -0.56], "r²SCAN's_standard_error": 0.2, "methods'_agreement_beyond_0.05_eV": {"on_each_member's_sign": {"agree": 6, "disagree": 0}, "on_each_pair's_order": {"agree": 12, "disagree": 1, "too_close_to_tell": 2}}}, "barrier_eV": {"count": 6, "mean": {"r²SCAN": 2.34, "PBEsol": 2.23, "RPBE": 2.08}, "r²SCAN's_range": [0.74, 3.43], "r²SCAN's_standard_error": 0.41, "methods'_agreement_beyond_0.05_eV": {"on_each_member's_sign": {"agree": 6, "disagree": 0}, "on_each_pair's_order": {"agree": 14, "disagree": 1}}}, "top_over_the_element_eV": {"count": 6, "mean": {"r²SCAN": 1.19, "PBEsol": 1.23, "RPBE": 1.41}, "r²SCAN's_range": [0.07, 2.35], "r²SCAN's_standard_error": 0.34, "methods'_agreement_beyond_0.05_eV": {"on_each_member's_sign": {"agree": 6, "disagree": 0}, "on_each_pair's_order": {"agree": 14, "disagree": 1}}}}, "voids": [{"cell": 1, "solution_energy_eV": {"r²SCAN": -1.74, "PBEsol": -1.63, "RPBE": -1.23}, "barrier_eV": {"r²SCAN": 2.3, "PBEsol": 2.24, "RPBE": 2.13}, "top_over_the_element_eV": {"r²SCAN": 0.56, "PBEsol": 0.61, "RPBE": 0.9}, "end_over_start_eV": {"r²SCAN": 2.2, "PBEsol": 2.1, "RPBE": 2.08}, "log10_of_the_hop's_rate_per_s": {"100 °C": {"r²SCAN": -18.2, "PBEsol": -17.4, "RPBE": -15.8, "spread": 2.4}, "400 °C": {"r²SCAN": -4.1, "PBEsol": -3.6, "RPBE": -2.8, "spread": 1.3}}, "in_r²SCAN": {"start's_distance_from_the_void_Å": 2.6, "at_the_start": {"neighbours": {"N": {"count": 5, "shortest_Å": 2.33, "mean_Å": 2.51}, "W": {"count": 7, "shortest_Å": 3.11, "mean_Å": 3.46}}, "charge_e": 0.88, "volume_Å³": 8.8, "moment_μB": 0.0, "atoms_near": "N 1.16 1.92 0.62; N 0.82 -2.05 -0.81; N -2.47 -0.22 0.56; N -1.22 2.12 -0.91; N 0.53 1.09 -2.41; N 0.39 0.35 2.99; W 0.83 2.70 -1.28; W -0.43 -3.18 -0.08; N -0.64 -2.59 1.80; Si -3.00 -1.22 -0.78; Si -1.31 0.54 3.04; W -0.52 3.25 0.94; W -2.80 1.95 0.39; N -2.04 -2.64 -0.97"}, "host_atoms_displaced_over_1_Å_at_the_start": {}, "rise_in_the_cell's_pressure_on_insertion_GPa": 0.25, "estimated_change_at_a_relaxed_volume_eV": {"solution_energy": 0.0, "barrier": -0.05}, "at_the_top": {"neighbours": {"N": {"count": 4, "shortest_Å": 2.19, "mean_Å": 2.29}, "Si": {"count": 3, "shortest_Å": 2.85, "mean_Å": 2.88}, "W": {"count": 5, "shortest_Å": 2.74, "mean_Å": 3.03}}, "charge_e": 0.82, "volume_Å³": 7.2, "moment_μB": 0.0, "cell's_moment_μB": 0.3, "atoms_near": "N -1.39 -0.75 1.51; N -0.74 0.39 -2.04; N 1.54 -0.31 1.56; N -2.04 1.56 0.03; W -0.39 2.38 -1.30; W 0.31 -1.37 2.39; W 1.24 0.31 -2.48; Si 2.78 -0.49 0.42; Si -2.31 0.71 1.58; Si -2.46 0.58 -1.40; N 2.83 0.72 -0.86; N -0.78 -2.93 -0.62; N 1.26 -1.70 -2.26; N -3.08 -0.83 -0.62; N 1.18 3.06 -0.16; W -2.30 -2.38 0.75; W 1.11 -3.19 -0.80; N 2.72 -2.19 -0.01"}, "moving_most_across_the_top": "the guest", "at_the_end": {"neighbours": {"N": {"count": 5, "shortest_Å": 2.14, "mean_Å": 2.35}, "Si": {"count": 3, "shortest_Å": 2.87, "mean_Å": 2.99}, "W": {"count": 6, "shortest_Å": 2.78, "mean_Å": 2.99}}, "charge_e": 0.82, "volume_Å³": 6.7, "moment_μB": 0.0}, "jump_Å": 3.71, "neighbours_left_behind": 9, "other_atoms_that_moved_over_1_Å": [], "band": [[0.0, 0.0], [0.3, 0.09], [0.8, 0.49], [1.4, 1.12], [2.1, 1.84], [2.6, 2.21], [3.1, 2.33], [3.4, 2.27], [3.7, 2.2]], "other_bands'_tops_eV": ["0.27 (to no well)", "7.61 (unfinished)"], "moved_with_spin": false, "rise_in_the_cell's_pressure_from_start_to_top_GPa": 1.46}}, {"cell": 1, "solution_energy_eV": {"r²SCAN": -0.67, "PBEsol": -0.61, "RPBE": -0.25}, "barrier_eV": {"r²SCAN": 0.74, "PBEsol": 0.7, "RPBE": 0.69}, "top_over_the_element_eV": {"r²SCAN": 0.07, "PBEsol": 0.09, "RPBE": 0.44}, "end_over_start_eV": {"r²SCAN": 0.55, "PBEsol": 0.55, "RPBE": 0.56}, "log10_of_the_hop's_rate_per_s": {"100 °C": {"r²SCAN": 2.9, "PBEsol": 3.4, "RPBE": 3.5, "spread": 0.6}, "400 °C": {"r²SCAN": 7.6, "PBEsol": 7.9, "RPBE": 8.0, "spread": 0.4}}, "in_r²SCAN": {"start's_distance_from_the_void_Å": 0.5, "at_the_start": {"neighbours": {"N": {"count": 5, "shortest_Å": 2.18, "mean_Å": 2.38}, "Si": {"count": 4, "shortest_Å": 2.89, "mean_Å": 3.08}, "W": {"count": 3, "shortest_Å": 2.8, "mean_Å": 3.17}}, "charge_e": 0.84, "volume_Å³": 7.4, "moment_μB": 0.0, "atoms_near": "N 1.85 0.20 -1.14; N -1.07 -1.90 -0.50; N -1.89 1.31 0.53; N 1.00 1.31 1.76; N 1.32 -1.79 1.56; W -0.91 1.51 2.18; Si 1.43 -0.89 -2.34; N -0.63 2.16 -2.07; Si -1.70 2.46 -0.80; W 2.82 -1.30 0.24; N 1.49 -2.35 -1.44; Si -2.33 -1.41 -1.60; Si -1.85 -2.38 1.01; Si 0.06 -3.20 -0.95; Si 2.59 1.84 1.08; N 0.19 -0.42 -3.48; Si -0.98 0.96 -3.24; Si 2.51 1.60 -1.87; N -2.27 -0.10 -2.76; W 0.93 -0.36 3.44"}, "host_atoms_displaced_over_1_Å_at_the_start": {}, "rise_in_the_cell's_pressure_on_insertion_GPa": 1.0, "estimated_change_at_a_relaxed_volume_eV": {"solution_energy": -0.02, "barrier": -0.01}, "at_the_top": {"neighbours": {"N": {"count": 5, "shortest_Å": 2.15, "mean_Å": 2.36}, "Si": {"count": 3, "shortest_Å": 2.55, "mean_Å": 2.67}, "W": {"count": 2, "shortest_Å": 2.83, "mean_Å": 3.25}}, "charge_e": 0.83, "volume_Å³": 7.4, "moment_μB": 0.0, "atoms_near": "N 1.53 -1.31 -0.74; N -1.17 0.76 -1.74; N 0.67 -0.19 2.17; N -2.29 -0.09 0.88; Si -2.26 1.08 -0.46; Si 2.24 0.07 -1.49; N 2.45 1.12 -0.06; Si 2.30 0.33 1.52; W -1.28 -0.02 2.53; N -1.66 2.63 0.05; Si -1.40 -0.51 -2.87; Si 1.04 -2.38 -1.93; N 0.73 2.74 1.60; N 0.96 3.04 -1.63"}, "moving_most_across_the_top": "the guest", "at_the_end": {"neighbours": {"N": {"count": 8, "shortest_Å": 2.25, "mean_Å": 2.52}, "Si": {"count": 4, "shortest_Å": 2.54, "mean_Å": 2.75}, "W": {"count": 4, "shortest_Å": 3.0, "mean_Å": 3.23}}, "charge_e": 0.84, "volume_Å³": 6.8, "moment_μB": 0.0}, "jump_Å": 2.43, "neighbours_left_behind": 7, "other_atoms_that_moved_over_1_Å": [], "band": [[0.0, 0.0], [0.4, 0.04], [0.8, 0.32], [1.3, 0.7], [1.6, 0.75], [2.0, 0.66], [2.4, 0.58]], "other_bands'_tops_eV": ["0.75", "0.75", "2.24 (unfinished)"], "moved_with_spin": false, "rise_in_the_cell's_pressure_from_start_to_top_GPa": 0.26}}, {"cell": 2, "doubts": ["Some of these results are doubtful; see the notes after them."], "solution_energy_eV": {"r²SCAN": -1.04, "PBEsol": -0.97, "RPBE": -0.55}, "barrier_eV": {"r²SCAN": 3.39, "PBEsol": 3.33, "RPBE": 2.99}, "top_over_the_element_eV": {"r²SCAN": 2.35, "PBEsol": 2.37, "RPBE": 2.44}, "end_over_start_eV": {"r²SCAN": 2.91, "PBEsol": 2.82, "RPBE": 2.6}, "log10_of_the_hop's_rate_per_s": {"100 °C": {"r²SCAN": -32.9, "PBEsol": -32.1, "RPBE": -27.5, "spread": 5.4}, "400 °C": {"r²SCAN": -12.2, "PBEsol": -11.8, "RPBE": -9.2, "spread": 3.0}}, "host_settled_by_eV": {"r²SCAN": 0.66}, "in_r²SCAN": {"start's_distance_from_the_void_Å": 0.2, "at_the_start": {"neighbours": {"N": {"count": 4, "shortest_Å": 2.23, "mean_Å": 2.49}, "Si": {"count": 3, "shortest_Å": 2.92, "mean_Å": 3.02}, "W": {"count": 5, "shortest_Å": 3.01, "mean_Å": 3.31}}, "charge_e": null, "moment_μB": 0.0, "atoms_near": "N -0.55 2.16 0.07; N 1.38 -0.32 -1.96; N 0.42 -2.54 -0.26; N -1.88 -1.35 1.45; N -1.27 -1.60 -1.95; N 0.53 -0.73 2.73; Si -2.22 1.89 -0.14; Si 1.50 -2.03 -1.55; N -2.65 0.68 -1.25; W 0.08 -2.44 1.76; W -1.69 -2.49 -0.23; Si 0.34 2.96 -1.16; Si -2.05 -0.22 -2.57; W 2.58 -0.63 2.08; N 2.05 2.59 -0.99; N -2.70 1.54 1.51; W 2.61 2.09 0.92; N 1.14 2.52 2.15"}, "host_atoms_displaced_over_1_Å_at_the_start": {"N": 1}, "rise_in_the_cell's_pressure_on_insertion_GPa": 0.41, "estimated_change_at_a_relaxed_volume_eV": {"solution_energy": -0.01, "barrier": -0.25}, "at_the_top": {"neighbours": {"N": {"count": 3, "shortest_Å": 2.1, "mean_Å": 2.21}, "Si": {"count": 4, "shortest_Å": 2.49, "mean_Å": 2.5}, "W": {"count": 5, "shortest_Å": 2.83, "mean_Å": 3.48}}, "charge_e": null, "moment_μB": 0.0, "atoms_near": "N -0.36 -1.31 -1.60; N 0.33 0.51 2.17; N -1.81 -1.05 0.91; Si 0.92 2.13 -0.90; Si -1.36 0.16 2.09; Si 1.41 1.59 1.33; Si -1.33 -2.09 -0.42; W 1.72 -1.49 -1.69; N 2.09 -1.91 0.25; N -2.26 1.62 1.29; Si -0.51 -0.69 -3.17; N 3.05 0.95 1.22; N 0.36 2.95 1.78; N -0.51 -3.44 0.14; W 3.52 -0.60 0.08; N -0.50 1.07 -3.39"}, "moving_most_across_the_top": "the guest", "at_the_end": {"neighbours": {"N": {"count": 4, "shortest_Å": 2.15, "mean_Å": 2.36}, "Si": {"count": 5, "shortest_Å": 2.5, "mean_Å": 2.77}, "W": {"count": 5, "shortest_Å": 2.53, "mean_Å": 3.07}}, "charge_e": null, "moment_μB": 0.0}, "jump_Å": 4.05, "neighbours_left_behind": 10, "other_atoms_that_moved_over_1_Å": [], "band": [[0.0, 0.0], [0.2, 0.3], [0.7, 0.76], [1.3, 1.64], [1.8, 2.58], [2.3, 3.12], [2.9, 3.4], [3.4, 3.15], [3.7, 2.97], [3.9, 2.97], [4.0, 2.92]], "other_bands'_tops_eV": ["3.40", "4.09 (unfinished)"], "moved_with_spin": false, "rise_in_the_cell's_pressure_from_start_to_top_GPa": 2.85}, "notes_on_the_results": {"doubts": ["The host settled by 0.7 eV around this guest, so its cell is no longer quite the one that other guests met."]}}, {"cell": 2, "doubts": ["Some of these results are doubtful; see the notes after them."], "solution_energy_eV": {"r²SCAN": -0.56, "PBEsol": -0.6, "RPBE": -0.14}, "barrier_eV": {"r²SCAN": 1.98, "PBEsol": 1.67, "RPBE": 1.73}, "top_over_the_element_eV": {"r²SCAN": 1.42, "PBEsol": 1.07, "RPBE": 1.6}, "end_over_start_eV": {"r²SCAN": 1.12, "PBEsol": 0.92, "RPBE": 0.9}, "log10_of_the_hop's_rate_per_s": {"100 °C": {"r²SCAN": -13.8, "PBEsol": -9.7, "RPBE": -10.5, "spread": 4.1}, "400 °C": {"r²SCAN": -1.7, "PBEsol": 0.6, "RPBE": 0.2, "spread": 2.3}}, "host_settled_by_eV": {"r²SCAN": 0.91}, "in_r²SCAN": {"start's_distance_from_the_void_Å": 1.0, "at_the_start": {"neighbours": {"N": {"count": 5, "shortest_Å": 2.2, "mean_Å": 2.3}, "Si": {"count": 1, "shortest_Å": 2.83, "mean_Å": 2.83}, "W": {"count": 9, "shortest_Å": 2.88, "mean_Å": 3.23}}, "charge_e": null, "moment_μB": 0.0, "atoms_near": "N -1.96 0.26 -0.98; N 0.31 -1.74 -1.36; N 0.62 0.69 2.04; N 2.32 -0.23 -0.19; N -1.64 -0.85 1.67; Si 0.22 2.81 0.27; W 2.38 1.48 0.66; W -1.85 -1.52 -1.60; W 0.10 -1.13 2.83; N 0.82 0.84 -2.84; W 2.26 -2.06 -0.79; W -1.94 2.29 -1.02; W -3.04 0.69 1.12; N -1.79 -2.82 -0.11; W -1.17 1.64 2.81; W 0.39 -1.05 -3.31"}, "host_atoms_displaced_over_1_Å_at_the_start": {"N": 1, "W": 1}, "rise_in_the_cell's_pressure_on_insertion_GPa": 0.68, "estimated_change_at_a_relaxed_volume_eV": {"solution_energy": -0.08, "barrier": 0.02}, "at_the_top": {"neighbours": {"N": {"count": 4, "shortest_Å": 2.21, "mean_Å": 2.32}, "Si": {"count": 2, "shortest_Å": 2.48, "mean_Å": 2.66}, "W": {"count": 5, "shortest_Å": 2.75, "mean_Å": 3.09}}, "charge_e": null, "moment_μB": 0.0, "cell's_moment_μB": 0.4, "atoms_near": "N -0.46 -2.17 0.05; N -0.43 -0.23 -2.19; N -2.22 -0.38 0.42; Si 2.01 1.01 1.04; N -0.91 2.27 -0.59; W -1.91 -1.55 -1.22; N 1.97 1.20 -1.63; W 0.84 2.67 -0.53; Si 1.26 -0.05 -2.55; W -1.58 -1.57 1.84; N 1.23 1.23 2.65; N 2.26 -1.39 -2.12; N -1.58 2.18 2.08; W -2.57 2.27 0.37; W 0.35 -0.56 3.48; Si 0.07 2.55 2.52"}, "moving_most_across_the_top": "the guest", "at_the_end": {"neighbours": {"N": {"count": 4, "shortest_Å": 2.19, "mean_Å": 2.32}, "Si": {"count": 2, "shortest_Å": 2.54, "mean_Å": 2.8}, "W": {"count": 5, "shortest_Å": 2.75, "mean_Å": 3.08}}, "charge_e": null, "moment_μB": 0.0}, "jump_Å": 3.05, "neighbours_left_behind": 10, "other_atoms_that_moved_over_1_Å": ["W 2.4"], "band": [[0.0, 0.0], [0.1, 0.51], [0.2, 1.42], [0.3, 0.54], [0.5, 0.27], [1.0, 0.66], [1.6, 1.34], [2.2, 1.87], [2.8, 1.96], [2.9, 1.43], [3.0, 1.15]], "other_bands'_tops_eV": ["2.46", "2.72 (unfinished)", "4.67 (unfinished)", "4.50 (unfinished)"], "moved_with_spin": false, "rise_in_the_cell's_pressure_from_start_to_top_GPa": -0.18}, "notes_on_the_results": {"doubts": ["The host settled by 0.9 eV around this guest, so its cell is no longer quite the one that other guests met."]}}, {"cell": 3, "solution_energy_eV": {"r²SCAN": -1.7, "PBEsol": -1.45, "RPBE": -1.16}, "barrier_eV": {"r²SCAN": 3.43, "PBEsol": 3.27, "RPBE": 3.1}, "top_over_the_element_eV": {"r²SCAN": 1.73, "PBEsol": 1.82, "RPBE": 1.94}, "end_over_start_eV": {"r²SCAN": 3.09, "PBEsol": 3.07, "RPBE": 2.79}, "log10_of_the_hop's_rate_per_s": {"100 °C": {"r²SCAN": -33.4, "PBEsol": -31.3, "RPBE": -28.9, "spread": 4.5}, "400 °C": {"r²SCAN": -12.5, "PBEsol": -11.4, "RPBE": -10.0, "spread": 2.5}}, "host_settled_by_eV": {"r²SCAN": 0.08}, "in_r²SCAN": {"start's_distance_from_the_void_Å": 0.3, "at_the_start": {"neighbours": {"N": {"count": 5, "shortest_Å": 2.33, "mean_Å": 2.51}, "Si": {"count": 1, "shortest_Å": 2.89, "mean_Å": 2.89}, "W": {"count": 7, "shortest_Å": 3.13, "mean_Å": 3.4}}, "charge_e": 0.87, "volume_Å³": 8.1, "moment_μB": 0.0, "atoms_near": "N -1.63 0.23 -1.65; N 2.28 -0.43 0.71; N -1.91 -0.11 1.61; N -0.37 2.60 -0.38; N 0.25 -1.66 2.08; N -0.45 -2.58 -1.07; Si 2.53 1.25 0.62; W -0.02 -3.03 0.78; N 1.56 2.26 1.63; N 2.30 2.02 -0.91; N 0.70 0.98 -3.06; N 2.06 -1.26 -2.25; W -1.19 2.01 -2.33; W -3.14 -0.98 0.45; W -2.09 -1.74 -2.05; W -0.41 2.91 1.77; W 3.02 -1.63 -0.65"}, "host_atoms_displaced_over_1_Å_at_the_start": {}, "rise_in_the_cell's_pressure_on_insertion_GPa": 0.79, "estimated_change_at_a_relaxed_volume_eV": {"solution_energy": -0.02, "barrier": -0.19}, "at_the_top": {"neighbours": {"N": {"count": 3, "shortest_Å": 2.07, "mean_Å": 2.17}, "Si": {"count": 1, "shortest_Å": 3.07, "mean_Å": 3.07}, "W": {"count": 8, "shortest_Å": 2.84, "mean_Å": 3.09}}, "charge_e": 0.82, "volume_Å³": 7.3, "moment_μB": 0.0, "atoms_near": "N -0.27 1.81 -0.97; N 0.45 -1.29 1.63; N -0.82 -1.84 -1.13; W -0.29 -2.78 0.50; W 1.45 0.34 2.47; W 1.23 2.61 -0.43; W -2.63 -1.13 -0.67; Si 1.75 1.06 -2.28; W -1.74 1.39 -2.14; W 2.44 -1.78 0.88; N 2.02 2.07 1.37; N -3.01 -0.05 1.18; W -0.77 -1.15 -2.97; N -0.15 1.54 2.92"}, "moving_most_across_the_top": "the guest", "at_the_end": {"neighbours": {"N": {"count": 4, "shortest_Å": 2.2, "mean_Å": 2.35}, "Si": {"count": 1, "shortest_Å": 2.56, "mean_Å": 2.56}, "W": {"count": 9, "shortest_Å": 2.71, "mean_Å": 3.1}}, "charge_e": 0.8, "volume_Å³": 6.5, "moment_μB": 0.0}, "jump_Å": 5.31, "neighbours_left_behind": 12, "other_atoms_that_moved_over_1_Å": ["W 1.3"], "band": [[0.0, 0.0], [0.7, 0.1], [1.1, 1.08], [1.4, 0.95], [1.5, 1.01], [1.4, 1.26], [1.4, 1.17], [2.2, 1.83], [3.3, 2.72], [4.3, 3.47], [5.3, 3.1]], "moved_with_spin": false, "rise_in_the_cell's_pressure_from_start_to_top_GPa": 2.28}}, {"cell": 3, "solution_energy_eV": {"r²SCAN": -1.19, "PBEsol": -0.75, "RPBE": -0.73}, "barrier_eV": {"r²SCAN": 2.22, "PBEsol": 2.17, "RPBE": 1.85}, "top_over_the_element_eV": {"r²SCAN": 1.04, "PBEsol": 1.42, "RPBE": 1.12}, "end_over_start_eV": {"r²SCAN": 1.43, "PBEsol": 0.89, "RPBE": 1.24}, "log10_of_the_hop's_rate_per_s": {"100 °C": {"r²SCAN": -17.1, "PBEsol": -16.4, "RPBE": -12.1, "spread": 5.0}, "400 °C": {"r²SCAN": -3.5, "PBEsol": -3.1, "RPBE": -0.7, "spread": 2.8}}, "in_r²SCAN": {"start's_distance_from_the_void_Å": 1.7, "at_the_start": {"neighbours": {"N": {"count": 5, "shortest_Å": 2.28, "mean_Å": 2.47}, "Si": {"count": 3, "shortest_Å": 2.73, "mean_Å": 2.85}, "W": {"count": 5, "shortest_Å": 3.15, "mean_Å": 3.44}}, "charge_e": 0.86, "volume_Å³": 7.7, "moment_μB": 0.0, "atoms_near": "N -0.52 0.79 -2.08; N 0.25 2.12 0.88; N 0.56 -2.17 -0.95; N -2.07 -1.50 -0.45; N 2.37 -1.18 0.69; Si -0.06 1.35 2.37; Si 1.14 -2.41 0.62; N 0.90 -0.04 2.69; N -1.53 0.46 2.40; N -0.24 -2.39 1.68; Si -1.08 -2.49 -1.46; W -2.38 0.06 -2.06; Si 0.66 0.27 -3.19; W -0.51 3.29 -0.68; Si 2.45 -0.73 2.38; W -0.74 -1.22 3.24; W -2.34 -2.26 1.41; W 2.15 2.71 0.80; N -2.29 2.68 -0.42"}, "host_atoms_displaced_over_1_Å_at_the_start": {}, "rise_in_the_cell's_pressure_on_insertion_GPa": 1.67, "estimated_change_at_a_relaxed_volume_eV": {"solution_energy": -0.05, "barrier": -0.09}, "at_the_top": {"neighbours": {"N": {"count": 3, "shortest_Å": 2.06, "mean_Å": 2.16}, "Si": {"count": 2, "shortest_Å": 2.9, "mean_Å": 3.05}, "W": {"count": 6, "shortest_Å": 2.83, "mean_Å": 3.33}}, "charge_e": 0.84, "volume_Å³": 7.6, "moment_μB": 0.0, "cell's_moment_μB": 0.5, "atoms_near": "N 1.62 0.17 1.25; N 0.41 -0.76 -1.96; N -1.28 1.88 0.15; W -2.80 0.44 -0.03; Si 1.02 -0.38 2.69; W -1.46 -1.57 -2.02; N -0.50 -1.17 2.70; N -1.04 -2.81 -0.15; Si -2.04 -0.43 2.42; N 2.71 1.56 -0.84; N 0.37 2.26 -2.37; W -0.27 0.71 -3.26; W 3.15 1.10 1.01"}, "moving_most_across_the_top": "the guest", "at_the_end": {"neighbours": {"N": {"count": 5, "shortest_Å": 2.12, "mean_Å": 2.28}, "W": {"count": 7, "shortest_Å": 3.03, "mean_Å": 3.22}}, "charge_e": 0.84, "volume_Å³": 7.1, "moment_μB": 0.0}, "jump_Å": 2.5, "neighbours_left_behind": 8, "other_atoms_that_moved_over_1_Å": ["W 3.3", "W 2.5", "N 1.1", "W 1.1"], "band": [[0.0, 0.0], [0.1, -0.04], [0.1, 0.37], [0.2, 1.12], [0.2, 1.35], [0.2, 1.5], [0.2, 2.13], [0.8, 2.22], [1.8, 2.29], [2.5, 1.95], [2.5, 1.85], [2.5, 1.3], [2.5, 1.44]], "band's_warnings": ["neb_end_point"], "other_bands'_tops_eV": ["3.50", "3.51", "3.50 (unfinished)", "5.21 (unfinished)", "5.89 (unfinished)"], "proposed_paths_that_gave_no_band": 1, "moved_with_spin": false, "rise_in_the_cell's_pressure_from_start_to_top_GPa": 1.12}}], "run_times": ["a search for paths on the learned potential PET-MAD-S 1.6 (113 atoms): 3,764 s on 16 vCPUs (AMD EPYC).", "r²SCAN relaxations and elastic bands in our DFT code, for a guest in a void, 14 runs (113 atoms): 25 to 126 s each on one H100.", "searches for saddles and their ends with a learned potential, and not DFT, 7 runs (113 atoms): 11 to 134 s each on one shared H100.", "searches for lower electronic states, and single points in r²SCAN, PBEsol and RPBE, in our DFT code, 11 runs (112 to 113 atoms): 28 to 111 s each on one H100.", "a search for paths on the learned potential PET-MAD-S 1.6, 2 runs (113 atoms): 2,628 to 3,448 s each on 4 vCPUs (AMD EPYC).", "r²SCAN relaxation of an element's crystal in our DFT code (1 atoms): 8 s on 8 vCPUs (AMD EPYC).", "PBEsol relaxation of an element's crystal in our DFT code (1 atoms): 6 s on 8 vCPUs (AMD EPYC).", "RPBE relaxation of an element's crystal in our DFT code (1 atoms): 7 s on 8 vCPUs (AMD EPYC).", "searches for lower electronic states, and single points in r²SCAN, PBEsol and RPBE, in our DFT code, 2 runs (112 atoms): 36 to 47 s each on one H200."]}